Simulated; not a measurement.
{"formula": "GaAlSb2", "space_group": "P-4m2", "property": "point defect", "of": {"defect": "Gd on Ga's site"}, "method": {"name": "HSE06 supercell at one k-point, with the atoms relaxed from where r²SCAN+rVV10 left them after a search in PBEsol, and corrected for its size, with r²SCAN+rVV10's changes of energy in a larger supercell of 96 atoms, with the 4f electrons of Gd held in the core, as many as Gd³⁺ has", "program": "VASP 6.6.1, with our DFT code for the band gap and the permittivities, and pydefect 0.10.1 for the correction", "known_error": "This sort of defect wasn't checked systematically, but donors' levels deeper than 0.1 eV were 0.3 eV from measured ones on average, and anion vacancies' 0.5 eV; any level at which the 4f shell of Gd gains or loses an electron is missing, and so is any charge that needs one; those tests had no larger supercell and no relaxation in the hybrid."}, "notes": ["Charges from +2 to −4 were calculated, in a supercell of 48 atoms whose images lie 11.5 Å apart. There, at one mean-value k-point, away from Γ, VASP relaxed 30 defect structures with PBEsol, and then, with r²SCAN+rVV10, the best at each charge that the defect held. A relaxation stops, often at its first step in the second functional, once it is predicted to gain under 4 meV more in the first or 8 meV in the second, and that gain is counted. One that runs out of steps may have up to 50 meV left. The size correction (after Kumagai and Oba) uses a static permittivity of 13.6.", "The remaining notes are on the crystal's structure and ground state.", "Without spin–orbit coupling, a narrow gap in r²SCAN+rVV10 of a compound of Sb, Te, Hg or Tl can be too wide as well as too narrow.", "With spin–orbit coupling a gap in r²SCAN+rVV10 is usually too narrow, so it needn't be nearer the real one than the gap without."], "caution": "Some of these results are doubtful; see the notes after them.", "structure": {"cell": {"a": 4.338, "c": 6.129}, "sites": [["Ga", "1a", 0, 0, 0], ["Al", "1c", 0.5, 0.5, 0.5], ["Sb", "2g", 0, 0.5, 0.2487]], "relaxed_in": "r²SCAN+rVV10", "starting_structure": "an ordered model of a disordered alloy, made by putting other elements into a structure from the Materials Project or the Crystallography Open Database and relaxing it with the learned potential PET-OMat"}, "values": {"host_band_gap_eV": 1.1, "stable_charges": [0], "transition_levels": []}, "ground_state": {"method": "r²SCAN+rVV10", "program": "our DFT code", "energy_above_hull_meV_per_atom": 4, "magnetic_order": "none"}, "notes_on_the_results": {"notes": ["VASP then relaxed the perfect cell and seven of the defect's structures in HSE06, on the same lattice but without dispersion forces. The perfect cell's atoms moved by up to 0.01 Å, which gained 0.00 eV, and the defect's structures were given the same moves beforehand. The valence-band top is the perfect cell's highest level, moved by r²SCAN's step from its k-point to the true top, and the gap of 1.1 eV is HSE06's by our DFT code. These values leave out spin–orbit coupling, which narrows the ground state's gap by 0.21 eV.", "With r²SCAN+rVV10, VASP also relaxed the states that are stable or nearly so in a larger supercell, of 96 atoms whose images lie 15.0 Å apart, and corrected them likewise. That changed their energies by +0.20 eV at +2, +0.16 eV at +1 and −0.04 eV at 0. HSE06 wasn't run in that cell, and its energies at those charges are given the same changes.", "The defect is neutral at every Fermi level, with no level found in the gap. No positive state was found to be stable in the gap (though the crossing (+1/0) lies only 0.05 eV inside the valence band). No negative state was found to be stable in the gap (though the crossing (0/−1) lies only 0.44 eV inside the conduction band).", "Counting from the valence-band top, the study from r²SCAN+rVV10's energies, in the same gap, has no level in the gap.", "At a charge of 0, it has 6 Sb at 2.92 to 3.40 Å, 1 Ga at 3.04 Å and 2 Al at 3.10 to 3.14 Å, where Ga had 4 Sb at 2.65 Å, and lies 2.1 Å off the site.", "At a charge of −2 it can rearrange, but the best such structure that was found misses being stable by 0.61 eV where it comes nearest: it has 1 Ga at 2.87 Å and 4 Sb at 2.98 to 3.01 Å, where Ga had 4 Sb at 2.65 Å, and lies 0.6 Å off the site, and one Ga atom has moved 1.6 Å towards the defect's site.", "The defect's own relaxation in HSE06 gained 0.04 eV at +2, 0.05 eV at +1, 0.03 eV at 0, 0.01 eV at −1, 0.04 eV at −2, 0.02 eV at −3 and 0.02 eV at −4.", "At a charge of −4 at least one starting structure didn't settle, or rearranged the whole cell, and is left out. The 4f electrons of Gd are held in the core, so any band edge, level or trapping that they would bring is left out.", "At a charge of 0 it has moved so far that it is really an interstitial beside a vacancy. An electron that might trap itself beside it wasn't sought. Only the nearest neighbours are listed, so longer bonds may be left out.", "Another form of this crystal is 1 meV per atom lower, so this one may be unstable to a distortion that this supercell can't hold."]}, "run_times": {"this_property": ["Our DFT code, r²SCAN single point, 2 runs (4 atoms): 5 s (72 k-points) and 13 s (360 k-points) on 4 vCPUs.", "Our DFT code, r²SCAN single point with band energies, 5 runs (4 atoms, 245 k-points): from 7 s (bands at 7 k-points) to 17 s (bands at 100 k-points) on 4 vCPUs, summing to 53 s.", "Our DFT code, HSE06 single point with band energies (4 atoms, 108 k-points, bands at 2 k-points): 31 s on 16 vCPUs (Intel Xeon).", "Our DFT code, r²SCAN DFPT Γ-point phonons, permittivity and Born charges with their ground state (4 atoms, 245 k-points, 1,568-point k-mesh for the density and further k-points of its own for the field's response): 66 s on 16 vCPUs (Intel Xeon).", "pydefect, finite-size charge corrections, 40 runs: 2 to 3 s each on 4 vCPUs, summing to 85 s.", "Its runs, timed or not, include those on the perfect crystal, and the semilocal search for the defect's structures."]}}